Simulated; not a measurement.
{"formula": "LaBiO2S", "space_group": "P2_1/m", "property": "refractive index and optical absorption", "method": {"name": "r²SCAN by independent particles, moved to HSE06's gap, without excitons, local fields, phonons or spin–orbit coupling", "program": "dft", "known_error": "In our tests on 54 crystals with direct gaps over 1.2 eV, it missed the refractive index measured below the gap by 3% on average, while Abbe numbers were about a quarter too high, and absorption near the edge was often only half the measured."}, "notes": ["If p, d or f levels of Bi form a band edge, spin–orbit coupling mixes them, which can brighten a weak or forbidden transition, though not one that parity forbids. r²SCAN misplaces the f levels of La, so the transitions from or to them are unreliable.", "The onsets share the error of HSE06's gap. In our tests on 56 compounds of Tl, Pb or Bi, HSE06 without spin–orbit coupling missed the measured gap by 0.5 eV on average, and was usually too wide.", "Coordinates of k are in the reciprocal axes of the conventional cell.", "The remaining notes are on the crystal's structure and ground state.", "Without spin–orbit coupling, the gap in r²SCAN of a compound of Pb, Bi or Po can be far wider than the real one, as it is in PbTe and Bi₂Te₃.", "With spin–orbit coupling a gap in r²SCAN is usually too narrow, so it needn't be nearer the real one than the gap without."], "caution": "Some of these results are doubtful; see the notes after them.", "structure": {"cell": {"a": 6.617, "b": 4.132, "c": 7.788, "beta": 106.93}, "sites": [["La", "2e", 0.2023, 0.25, 0.4309], ["Bi", "2e", 0.1867, 0.25, 0.919], ["O", "2e", 0.9801, 0.25, 0.1033], ["O", "2e", 0.9846, 0.25, 0.6383], ["S", "2e", 0.5616, 0.25, 0.2874]], "relaxed_in": "r²SCAN", "starting_structure": "a calculated one from the Alexandria database"}, "values": {"refractive_index_at_long_wavelengths": 2.39, "electronic_permittivity": 5.7, "refractive_index_at_589_nm": 2.51, "refractive_index_at_589_nm_by_polarisation": {"along b": 2.46, "nearly perpendicular to the bc plane": 2.5, "at 3° from c": 2.58}, "birefringence_at_long_wavelengths": 0.098, "birefringence_at_589_nm": 0.12, "abbe_number": 15, "onset_of_direct_absorption_at_1_per_μm_eV": 3.76, "onset_above_band_gap_eV": 0.36, "onset_of_direct_absorption_at_10_per_μm_eV": 4.14, "direct_absorption_at_589_nm_per_μm": 0, "efficiency_of_an_ideal_solar_cell_0.5_μm_thick_by_direct_absorption_percent": 0.4}, "ground_state": {"method": "r²SCAN", "program": "dft", "energy_above_hull_meV_per_atom": 43, "magnetic_order": "none"}, "notes_on_the_results": {"notes": ["Every transition is moved up by 0.57 eV, which makes the least direct gap 3.69 eV, as in HSE06. The band gap in HSE06 is 3.40 eV, and without phonons nothing is absorbed between the two.", "The transition across r²SCAN's least direct gap, at a point near k = (0.29, 0.36, 0.24), is weak: its Kane energy 2|p|²/m is 0.20 eV, as a mean over polarisations. The first transition at that point whose mean Kane energy is 1 eV or more lies 0.53 eV higher.", "The polarisations' onsets lie close together: their spread, from where one reaches 1 per μm to where all do, is 0.05 eV.", "Up to 11 eV, the mean ε₂, smoothed, has a peak of 9.7 at 5.4 eV.", "Spin–orbit coupling, which is left out, narrows the least direct gap by 0.38 eV, and may move the onsets by as much. A solar cell's efficiency could be far from this one."]}, "run_times": {"this_property": ["HSE06 single point with band energies (10 atoms, 50 k-points, bands at 10 k-points): 21 s on 16 vCPUs (AMD EPYC).", "r²SCAN single point with independent-particle optics, 2 runs (10 atoms, 80 k-points): 17 s (1 k-point for the optics, 43 empty bands) and 3.7 min (64 empty bands) on 4 vCPUs (AMD EPYC).", "Together these used 21 vCPU-minutes."]}}